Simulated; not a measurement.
{"formula": "Sc2S3", "space_group": "Fddd", "property": "point defect", "of": {"defect": "S vacancy", "site": ["S", "16e", 0.3654, 0.125, 0.125]}, "method": {"name": "r²SCAN supercell at one k-point, searched from several starting structures in PBEsol, corrected for its size, and set against HSE06's band edges", "program": "VASP 6.6.1, with our DFT code for the band edges and the permittivity, and pydefect 0.10.1 for the correction", "known_error": "Seven anion vacancies' levels were 0.6 eV from measured ones on average; formation energies were 0.5 eV off for Schottky and Frenkel pairs, nearly all in halides, and a like calculation of neutral oxygen vacancies was 0.8 eV off."}, "notes": ["The remaining notes are on the crystal's structure and ground state.", "The gap in r²SCAN is typically 20 to 30% too narrow, by our tests."], "caution": "Some of these results are doubtful; see the notes after them.", "structure": {"origin_choice": 2, "cell": {"a": 7.414, "b": 10.418, "c": 22.121}, "sites": [["Sc", "16g", 0.125, 0.125, 0.0414], ["Sc", "16g", 0.125, 0.125, 0.3775], ["S", "16e", 0.3654, 0.125, 0.125], ["S", "32h", 0.1166, 0.3702, 0.2056]], "relaxed_in": "r²SCAN", "starting_structure": "a calculated one from the Materials Project"}, "values": {"host_band_gap_eV": 1.99, "stable_charges": [2, 1, 0], "further_charges_may_be_stable": true, "transition_levels": [{"charges": "+2/+1", "above_valence_band_eV": 1.91, "below_conduction_band_eV": 0.08, "kind": "shallow donor"}, {"charges": "+1/0", "above_valence_band_eV": 1.97, "below_conduction_band_eV": 0.02, "kind": "shallow donor"}], "formation_energy_with_fermi_level_at_valence_band_top_eV": {"+2": -1.27, "+1": 0.64, "0": 2.61}, "formation_energy_with_fermi_level_in_mid_gap_eV": 0.72, "growth_for_these_energies": {"favours_the_defect": "most", "chemical_potentials_from_elements_at_0_K_eV": {"S": -1.92}, "in_equilibrium_with": ["solid Sc₃S₄ (structure by analogy)"]}, "opposite_growth": {"chemical_potentials_from_elements_at_0_K_eV": {"S": 0.0}, "in_equilibrium_with": ["elemental S"], "adds_to_formation_energy_eV": 1.92}}, "ground_state": {"method": "r²SCAN", "program": "our DFT code", "energy_above_hull_meV_per_atom": 0, "magnetic_order": "none"}, "notes_on_the_results": {"notes": ["Charges from +2 to 0 were calculated, in a supercell of 60 atoms whose images lie 10.4 Å apart. There, at one mean-value k-point, away from Γ, VASP relaxed six defect structures with PBEsol, and then, with r²SCAN, the best at each charge that the defect held. A relaxation stops, often at its first step in the second functional, once it is predicted to gain under 4 meV more in the first or 8 meV in the second, and that gain is counted. One that runs out of steps may have up to 50 meV left. The size correction (after Kumagai and Oba) uses a static permittivity of 19 to 20 by axis. Of two sites it is on the one that is lowest at a charge of +2, by 0.15 eV in PBEsol. Its other charges were started only there, and on another site its levels may differ.", "Aligned by the mean electrostatic potential, HSE06's valence-band top lies 0.31 eV below r²SCAN's, and its conduction-band bottom 0.29 eV above r²SCAN's, whose gap is 1.39 eV with the supercell's settings. Unless it is said below, a deep level stays put while those edges move, so its depth changes by that edge's shift.", "The level (+2/+1) is shallow: no deeper state of its electron was found by a search that began in PBEsol, and a hydrogen-like model with a calculated band mass of 0.57 free-electron masses binds it by roughly 0.082 eV. The level (+1/0) is shallow: no deeper state of its electron was found by a search that began in PBEsol, and a hydrogen-like model with a calculated band mass of 0.57 free-electron masses binds it by roughly 0.02 eV.", "At a charge of +2, its 4 nearest Sc (at first 2.57 to 2.61 Å away) move about 0.25 Å outwards.", "No run was made at a negative charge, since the search stops where PBEsol shows no level of the defect's own for more electrons, so such a state isn't ruled out.", "With the Fermi level less than 0.64 eV above the valence-band top its energy is below zero, so it would form until it had pushed the Fermi level back."]}, "run_times": {"this_property": ["Our DFT code, r²SCAN single point (20 atoms, 24 k-points): 10 s on 4 vCPUs (AMD EPYC).", "Our DFT code, HSE06 single point (20 atoms, 48 k-points): 1.7 min on 32 vCPUs (AMD EPYC).", "Our DFT code, r²SCAN single point with band energies (20 atoms, 63 k-points, bands at 4 k-points): 13 s on 4 vCPUs (AMD EPYC).", "Our DFT code, r²SCAN DFPT Γ-point phonons, permittivity and Born charges with their ground state (20 atoms, 48 k-points, further k-points of its own for the field's response): 70 s on 16 vCPUs (AMD EPYC).", "pydefect, finite-size charge corrections, 5 runs: 2 to 4 s each on 4 vCPUs (AMD EPYC), summing to 13 s.", "Its runs, timed or not, include those on the perfect crystal, and any on an element, but not those behind its hull of competing phases."]}}